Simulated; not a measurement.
{"formula": "SmPO4", "space_group": "P2_1/c", "property": "elastic stiffness", "method": {"name": "r²SCAN, from the stresses under strains of about 1% with the atoms relaxed, at 0 K", "program": "our DFT code", "known_error": "In our tests of r²SCAN on semiconductors and insulators without moments, the bulk modulus was typically 6% from the measured one (167 crystals), and the shear modulus 4%, mostly too high (57)."}, "notes": ["The constants are the independent ones, in Voigt's notation, with x along a and y in the plane of a and b.", "The first three moduli are a polycrystal's, as Hill's means of Reuss's and Voigt's bounds, and they give the sound speeds and the Debye temperature. The hydrostatic bulk modulus is a single crystal's, in the limit of zero pressure. The minimum conductivity is Cahill's estimate of what vibrations alone would carry in the same solid fully disordered, at high temperature, and isn't the crystal's.", "An elastically stable crystal can still have unstable vibrations.", "With 4f held in the core, any softening from those electrons' order or their response to a strain is left out. In our tests on 19 such crystals of trivalent lanthanides, eight of them elements, the bulk modulus was typically 4% from the measured one.", "The remaining notes are on the crystal's structure and ground state.", "Sm is calculated as trivalent, with its 4f electrons held in the core, so their moment and levels are left out. Its PAW file is pslibrary's, regenerated with an added f projector that was set by agreement with VASP.", "Sm's empty 4f level may really lie below the conduction band, and narrow the gap.", "The gap in r²SCAN is usually too narrow, unless a real 4f level lies inside it."], "structure": {"cell": {"a": 6.35, "b": 6.899, "c": 8.049, "beta": 126.07}, "sites": [["Sm", "4e", 0.1846, 0.1559, 0.2824], ["P", "4e", 0.3104, 0.6615, 0.1975], ["O", "4e", 0.1183, 0.6656, 0.6174], ["O", "4e", 0.1878, 0.5034, 0.2501], ["O", "4e", 0.3396, 0.6025, 0.0277], ["O", "4e", 0.4097, 0.2109, 0.1223]], "relaxed_in": "r²SCAN", "starting_structure": "a measured one from the Crystallography Open Database"}, "values": {"bulk_modulus_GPa": 132, "shear_modulus_GPa": 65.4, "young_modulus_GPa": 168, "poisson_ratio": 0.29, "elastically_stable": true, "elastic_constants_GPa": {"C11": 272, "C12": 74.0, "C13": 84.3, "C22": 246, "C23": 82.9, "C33": 205, "C44": 62.6, "C55": 57.5, "C66": 58.2, "C15": 1.4, "C25": -19.5, "C35": -15.2, "C46": -14.7}, "density_g_per_cm3": 5.72, "hydrostatic_bulk_modulus_GPa": 130, "bulk_modulus_bounds_GPa": [130, 134], "shear_modulus_bounds_GPa": [63.0, 67.8], "universal_anisotropy_index": 0.41, "bulk_over_shear_modulus": 2.02, "young_moduli_along_x_y_z_GPa": [228, 202, 161], "linear_compressibilities_along_x_y_z_per_TPa": [2.0, 2.53, 3.16], "longitudinal_sound_speed_km_per_s": 6.19, "transverse_sound_speed_km_per_s": 3.38, "mean_sound_speed_km_per_s": 3.77, "debye_temperature_K": 492, "minimum_lattice_thermal_conductivity_W_per_m_K": 1.4}, "measured": ["The measured bulk modulus is 127 GPa, on a polycrystal (quoted by Chong et al., RSC Advances, 2024).", "The measured isotropic shear modulus is 62 GPa, on a polycrystal (quoted by Chong et al., RSC Advances, 2024).", "The measured isotropic Young's modulus is 160 GPa, on a polycrystal (quoted by Chong et al., RSC Advances, 2024).", "Crystals usually soften as they warm, so a modulus that is measured at room temperature tends to lie below the true one at 0 K.", "Measured: Young's modulus 160 GPa (polycrystal).", "Measured: bulk modulus 127 GPa (polycrystal).", "Measured: shear modulus 62 GPa (polycrystal)."], "ground_state": {"method": "r²SCAN", "program": "our DFT code", "energy_above_hull_meV_per_atom": 0, "magnetic_order_without_4f_moments": "none"}, "run_times": {"this_property": ["Our DFT code, r²SCAN relaxation in a fixed cell for the elastic constants, 8 runs (24 atoms, 72 k-points): from 38 s to 4.4 min (both of those: 5 steps) on 4 vCPUs, summing to 12 min.", "Our DFT code, r²SCAN relaxation in a fixed cell for the elastic constants (24 atoms, 72 k-points, 3 steps): 3 s on one H100 GPU.", "Together these used 46 vCPU-minutes and 3 s of an H100."]}}